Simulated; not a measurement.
{"series": "Knocking Ge, kicked with any ligands of its own, off Si₀.₅Ge₀.₅(100)-(2×1), with one H on each dimer atom, along the normal, after a modification (H replaced by Cl)", "what_changes": "the coverage, and with it the site", "about": "These values are gathered from the members' own records, and the series may have further members that aren't given here. A pair of members is compared in the methods that have both. The methods disagree on it if two put it in opposite orders, each by more than any stated margin, and it's otherwise too close to tell if one is within that margin. Signs are counted likewise. A percentage is null where the mean size is within the margin. Agreement between methods doesn't show that they're right.", "quantities": [{"quantity": "the least kick that takes it off, in eV", "methods_and_checks": ["Molecular dynamics in r²SCAN in VASP, on few k-points, with each threshold found to within 3%. Where surfaces are compared, each has one site, chosen for its few bonds to the host, and beside a foreign atom if any is. It needn't be the easiest site. A group's atoms all get the same velocity, and the threshold for a recoil of just one of them could be quite different. A sample was searched again in other functionals. Three thresholds in r²SCAN were checked against electron-beam damage. A threshold's largest part is the energy to free an atom, which was checked by 24 elements' cohesive energies, without zero-point or spin–orbit terms. In r²SCAN those are a mean of 0.36 eV (6%) off, and the differences between elements 0.51 eV (25%), of which 94% have the right sign. The three thresholds meet the marks that were set beforehand, and those differences miss theirs, of 20%. Neither check has a surface of this sort, so it's unchecked."], "members": [{"member": "none: GeH from atom 51, with 3 bonds to Ge and Si", "note": "After a weaker kick it comes back while moving fast sideways, and might then bounce off.", "r²SCAN": 8.51}, {"member": "6 in the cell, or 4.9 per nm²: GeCl from atom 67, with 3 bonds to Ge and Si", "r²SCAN": 6.83}, {"member": "8 in the cell, or 6.5 per nm²: GeCl from atom 67, with 3 bonds to Ge and Si", "r²SCAN": 6.81}]}, {"quantity": "the frozen removal energy, in eV", "methods_and_checks": ["In VASP, on few k-points. The energy to take the kicked atoms far away with every atom frozen, theirs and the slab's, as single points on the r²SCAN structure. The slab and the free atoms are each neutral, and each the lowest that a few starting spins led to. The other methods start from r²SCAN's electronic states, and only rVV10 has long-range dispersion. Nothing relaxes, so it's more than a desorption energy. It can't be measured."], "members": [{"member": "none: GeH from atom 51, with 3 bonds to Ge and Si", "r²SCAN": 6.03, "r²SCAN+rVV10": 6.19, "PBEsol": 6.09, "RPBE": 5.15, "HSE06": 6.12}, {"member": "6 in the cell, or 4.9 per nm²: GeCl from atom 67, with 3 bonds to Ge and Si", "r²SCAN": 5.09, "r²SCAN+rVV10": 5.36, "PBEsol": 5.02, "RPBE": 4.08, "HSE06": 5.13}, {"member": "8 in the cell, or 6.5 per nm²: GeCl from atom 67, with 3 bonds to Ge and Si", "r²SCAN": 5.07, "r²SCAN+rVV10": 5.34, "PBEsol": 5.0, "RPBE": 4.05, "HSE06": 5.11}], "agreement": {"margin": 0.1, "all methods": {"on_each_member's_sign": {"agree": 3, "disagree": 0}, "on_each_pair's_order": {"agree": 2, "disagree": 0, "too_close_to_tell": 1}}, "r²SCAN+rVV10 against r²SCAN": {"on_each_member's_sign": {"agree": 3, "disagree": 0}, "on_each_pair's_order": {"agree": 2, "disagree": 0, "too_close_to_tell": 1}, "mean_difference": 0.233, "mean_absolute_difference_as_percent_of_the_mean_size": 4.3, "mean_absolute_difference_in_changes_between_members_as_percent_of_their_mean_size": 11.5}, "PBEsol against r²SCAN": {"on_each_member's_sign": {"agree": 3, "disagree": 0}, "on_each_pair's_order": {"agree": 2, "disagree": 0, "too_close_to_tell": 1}, "mean_difference": -0.0267, "mean_absolute_difference_as_percent_of_the_mean_size": 1.2, "mean_absolute_difference_in_changes_between_members_as_percent_of_their_mean_size": 13.5}, "RPBE against r²SCAN": {"on_each_member's_sign": {"agree": 3, "disagree": 0}, "on_each_pair's_order": {"agree": 2, "disagree": 0, "too_close_to_tell": 1}, "mean_difference": -0.97, "mean_absolute_difference_as_percent_of_the_mean_size": 18.0, "mean_absolute_difference_in_changes_between_members_as_percent_of_their_mean_size": 14.6}, "HSE06 against r²SCAN": {"on_each_member's_sign": {"agree": 3, "disagree": 0}, "on_each_pair's_order": {"agree": 2, "disagree": 0, "too_close_to_tell": 1}, "mean_difference": 0.0567, "mean_absolute_difference_as_percent_of_the_mean_size": 1.1, "mean_absolute_difference_in_changes_between_members_as_percent_of_their_mean_size": 5.2}}}]}